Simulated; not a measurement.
{"formula": "KAg2YCl6", "space_group": "R3", "property": "band gap", "method": {"name": "HSE06, without phonons or spin–orbit coupling, but for the values that name the coupling", "program": "dft"}, "notes": ["Coordinates of k are in the reciprocal axes of the conventional cell."], "values": {"band_gap_eV": 4.05, "gap_type": "indirect", "valence_top_at": "zone-boundary point k = (0, 0.5, 1)", "conduction_bottom_at": "Γ", "least_direct_gap_eV": 4.08, "least_direct_gap_at": "Γ", "band_gap_with_spin_orbit_eV": 4.03}, "structure": {"cell": {"a": 6.957, "c": 19.044}, "sites": [["K", "3a", 0, 0, 0], ["Ag", "3a", 0, 0, 0.1921], ["Ag", "3a", 0, 0, 0.7091], ["Y", "3a", 0, 0, 0.5165], ["Cl", "9b", 0.0086, 0.3402, 0.1108], ["Cl", "9b", 0.0713, 0.7214, 0.2717]], "relaxed_in": "r²SCAN+rVV10", "starting_structure": "a calculated one from the Alexandria database"}, "ground_state": {"method": "r²SCAN+rVV10", "program": "dft", "energy_above_hull_meV_per_atom": 45, "band_gap_eV": 3.04, "magnetic_order": "none"}, "notes_on_the_results": {"notes": ["The gap with spin–orbit coupling is HSE06's, less the 0.02 eV that the coupling takes from the gap in r²SCAN on this structure."], "on_the_method": {"known_error": "In our tests on ten ionic halides to which it gave 4 to 6 eV, HSE06 was 1.1 to 2.6 eV narrower than the measured band gap."}}, "run_times": {"this_property": ["HSE06 single point with band energies (10 atoms, 25 k-points, bands at 3 k-points): 23 s on 16 vCPUs (Intel Xeon).", "r²SCAN single point, 2 runs (10 atoms): 7 s (50 k-points) and 15 s (162 k-points) on 4 vCPUs (Intel Xeon).", "r²SCAN single point with band energies, 2 runs (10 atoms, 50 k-points): 14 s (bands at 10 k-points) and 17 s (bands at 41 k-points) on 4 vCPUs (Intel Xeon).", "r²SCAN+SOC single point with band energies (10 atoms, 50 k-points, with a search for the band edges over many further k-points): 25 s on 16 vCPUs (Intel Xeon).", "Together these used 16 vCPU-minutes.", "Of these, the runs added for a study of the band edges with spin–orbit coupling (methods run: r²SCAN, r²SCAN+SOC) used 10 vCPU-minutes.", "A calculation may also rest on runs that weren't added for it."]}}